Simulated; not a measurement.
{"formula": "GaS", "space_group": "P6_3/mmc", "property": "self-trapping of a carrier as a small polaron", "of": {"carrier": "electron"}, "method": {"name": "r²SCAN+rVV10 supercell at one k-point, searched from several distortions in PBEsol, with the carrier's self-interaction avoided by taking its energy from an orbital of the distorted, neutral cell and its forces from a run with a twentieth of it, and corrected for the cell's size", "program": "VASP 6.6.1, with our DFT code for the permittivities, and pydefect 0.10.1 for the correction", "known_error": "In 34 cases in oxides and halides, of which only three were free holes, it agreed with measurement on whether a carrier traps itself."}, "notes": ["A starting distortion around a single atom was calculated for Ga, and for no other element.", "The remaining notes are on the crystal's structure and ground state.", "The gap in r²SCAN+rVV10 is typically 20 to 30% too narrow, by our tests."], "structure": {"cell": {"a": 3.581, "c": 15.507}, "sites": [["Ga", "4e", 0, 0, 0.1714], ["S", "4f", "1/3", "2/3", 0.1024]], "relaxed_in": "r²SCAN+rVV10", "starting_structure": "a calculated one from the Materials Project"}, "values": {"trapping_energy_eV": 0.0}, "ground_state": {"method": "r²SCAN+rVV10", "program": "our DFT code", "energy_above_hull_meV_per_atom": 0, "magnetic_order": "none"}, "notes_on_the_results": {"notes": ["The supercell has 56 atoms, and its images lie 9.5 Å apart. In that cell, at one mean-value k-point, away from Γ, VASP relaxed two starting distortions with PBEsol, in which none bound the electron, and then the likeliest of them with r²SCAN+rVV10. In r²SCAN+rVV10, at that k-point, the undistorted cell's lowest empty orbital is 64% on Ga and 36% on S, counting only what lies within spheres about the atoms, which would miss much of it if it is s-like.", "No self-trapped electron was found. Held on and around one Ga (one with 1 Ga and 3 S neighbours), it costs 0.22 eV more than a free electron at the conduction-band bottom, and is on the verge of spreading out. So the trapping energy is given as 0. A large polaron, wider than the cell, isn't ruled out."]}, "run_times": {"this_property": ["Our DFT code, r²SCAN single point, 2 runs (8 atoms): 4 s (98 k-points) and 6 s (363 k-points) on 4 vCPUs (Intel Xeon 6975P-C).", "Our DFT code, r²SCAN single point with band energies, 4 runs (8 atoms, 98 k-points): from 4 s (bands at 17 k-points) to 8 s (bands at 15 k-points) on 4 vCPUs, summing to 22 s.", "Our DFT code, r²SCAN DFPT Γ-point phonons, permittivity and Born charges with their ground state (8 atoms, 128 k-points, 128-point k-mesh for the density and further k-points of its own for the field's response): 15 s on 16 vCPUs (AMD EPYC).", "pydefect, finite-size charge corrections: 4 s on 4 vCPUs (AMD EPYC)."]}}